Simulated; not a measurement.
{"property": "capture of carriers at a defect's level", "host": "monoclinic HfO₂", "formula": "HfO2", "space_group": "P2_1/c", "defect": "Y on a site of Hf next to an interstitial Li", "symbol": "Y_Hf–Li_i", "level": "(+1/0)", "series": ["Capture at the levels of Y_Hf–Li_i in monoclinic HfO₂", "Capture at the (+1/0) level of Y_Hf in monoclinic HfO₂, alone and with a neighbouring defect", "Capture at the (+1/0) level of Li_i in monoclinic HfO₂, alone and with a neighbouring defect"], "method": "Every value is calculated by DFT, and not measured, in our plane-wave PAW DFT code. Each is under its method's name: the screened hybrid HSE06; DD-r²SCAN, which is r²SCAN with a share of 1/ε∞ = 0.22 of unscreened exact exchange; the middle-range hybrid HISS; or plain r²SCAN, whose gap is too narrow. The cell has 144 sites, on r²SCAN's lattice, with one mean-value k-point and smooth cutoffs centred on 510 eV (HSE06 and HISS) and 540 eV (DD-r²SCAN and r²SCAN). Each charge's start came from a search of many sites, shapes and spins in r²SCAN and HSE06, on an earlier build. HSE06 relaxed those starts. To find two states that a downhill path joins, one charge's structure is then given the other charge and relaxed. Each method relaxed both states at those spins, and followed each along the line through the minima, with closed shells kept unpolarised. Lower electronic states were searched for at both minima's structures, and not at the other points. The points take a looser SCF tolerance than the default, which moved a test's energy by under 0.2 meV. Where the carrier leaves its orbital on the defect, the difference of the two curves is extended as a straight line. Levels have Kumagai and Oba's correction (Phys. Rev. B 89, 195205), and count from that method's own band edges. The ions beyond the cell are added, as a second vibration that a point charge displaces, to the relaxation energies, Huang–Rhys factors, light, barriers and cross-sections. Cross-sections follow Alkauskas, Yan and Van de Walle (Phys. Rev. B 90, 075202), on each method's anharmonic curves. All take HSE06's electron–phonon coupling with the bands within 26 meV of the edge, uncorrected for the cell's charge, and a point charge's Sommerfeld factor at HSE06's harmonic mean mass. That analysis is by our own code. There is no spin–orbit coupling, dispersion term, vibrational entropy or narrowing of the gap by vibrations.", "lab_check": {"result": "This kind missed most of the marks that were set before it was compared with measurements. Only its levels passed. The figures are HSE06's, mostly for Si, Ge and GaN, and no gate oxide or silicon nitride was checked.", "levels": "Passed in HSE06 and DD-r²SCAN, and missed in the other two. 55 of 57 were found, and missed by 0.13 eV on average (10% of the gap), and by up to 0.67. DD-r²SCAN's missed by 0.13, HISS's by 0.18 and r²SCAN's by 0.28. Differences within a host missed by 0.14 eV, which is 90% of their mean size, though those over 0.2 eV had the right sign in 93% of pairs. The only three in oxides (Ga₂O₃ and ZnO) were all about 0.4 eV too shallow (34 to 71% of their depth). HSE06's gaps of GaN and AlN are 8% too narrow, and the other hybrids' 5 to 16% too wide. Oxides' gaps may be further off.", "relaxation_energies": "Missed. 20 were too large by 0.17 eV on average (53% of the measured mean), as an offset and not a factor, and the other hybrids' were larger still. In GaN about 0.07 eV of that comes from how the measured ones are defined. Changes within a host were good to 28%, and those over 0.1 eV had the right sign in 96% of pairs. Ten phonon energies were 37% too low, largely as they leave out the ions beyond the cell.", "light": "Missed. All 16 energies were too low, by 0.45 eV on average (17%; DD-r²SCAN's missed by 12% and HISS's by 11%) and by up to 1.3 in ZnO, though changes over 0.2 eV within a host all had the right sign. Ten widths in GaN were within 11% on average, but their order was unreliable.", "cross_sections": "Missed badly. 30 of 44 got a value. The 16 that release under three times their relaxation energy were off by a median factor of 10, and by up to 10⁵. The other 14 were off by a median factor of about 6,000, and by up to 10¹⁰ or more, nearly all too low, as were all 7 at attractive centres.", "barriers": "Missed. The cross-sections' own had a value for only 11, which missed by 0.02 eV on average, or as much as their size. Of the 16 classical barriers on the curves, 8 were under 0.1 eV, and the rest were 0.12 to 2.3 eV. So a high barrier or a small cross-section here doesn't show that the real capture is slow."}, "known_error": "A random sample, of 69 levels of 25 defects, was repeated in HSE06 in a cell about twice as large, at one k-point. In gaps over 2 eV the levels moved by 0.3% of the gap on average, the relaxation energies by 1.5% of their mean and the barriers by 5% of theirs. In narrower gaps those were 1.3%, 7% and 27%, the last mostly in a few cases. Cross-sections typically moved under twofold, but at worst by over 10⁵ (in Ge). By the later, fuller set of those repeats, about one in nine distances between the minima, and one in seven Huang–Rhys factors, moved by 10% or more. Searching 26 crossings in all coordinates changed their barriers by about 20% of their mean, and lowered 5 by over 0.1 eV. In a small cell, VASP's HSE06 repeated 172 sums of the two relaxation energies to 0.3% of their mean in the wider gaps, and to 0.5% in the narrower. In one more it ended in another electronic state, and was 55% higher. A barrier that rests on an extended curve is rough. Searching 61 defects again, with three times the random moves, found a lower state at 7 of their 183 stable charges (4%).", "definitions": "Q is the mass-weighted distance along the straight line from the higher charge's minimum (x = 0) to the lower's (x = 1). A charge's relaxation energy is its energy at the other's structure above its own minimum. Its phonon energy is from the cell's curvature along Q about that minimum, and its Huang–Rhys factor counts the phonons in its relaxation. A barrier on the curves is the least classical energy at which the two states meet, with the carrier at its band's edge. Tunnelling or a crossing off the line can make a real activation energy far lower, and a repulsive centre's field adds to it. Marcus's is (released − λ)²/4λ, for the mean relaxation energy λ, where the two are within twofold. A capture is inverted if it releases more than the final charge's relaxation energy. Light's energies are vertical ones, between the level and that band's edge. They're given where they lie in the gap and both charges keep the carrier on the defect, and don't show that it glows. A width is at half height, for a Gaussian. It takes one vibration along the line for all those in the cell, and so is narrower than they would give wherever soft and stiff ones both take part. A cross-section is for direct capture by many phonons alone, into one final structure, and is the coefficient over √(3kT/m), with the density-of-states mass. It leaves out capture through excited or hydrogen-like states, other vibrations, Auger capture and light, so a real one can be far larger. The carrier is taken to be in its band, though many oxides trap holes by themselves. A host's atom between the sites, with an empty site beside it, has sometimes just swung aside by about 1 Å, with its bonds whole. A small v is a vacancy.", "notes_with_values_in_HSE06_unless_they_name_another_method": ["In this host HSE06 traps a hole with no defect, about 0.11 eV from its band's edge. So a defect binds one only by as much as its level is deeper than that.", "Some of these results are doubtful; see the notes after them."], "band_gap_eV": {"HSE06": 5.72, "DD-r²SCAN": 6.58, "HISS": 6.58, "r²SCAN": 4.59}, "level_above_valence_band_eV": {"HSE06": 0.3, "DD-r²SCAN": 0.78, "HISS": 0.82}, "distance_between_the_minima_u½Å": {"HSE06": 3.06, "DD-r²SCAN": 3.21, "HISS": 3.31}, "longest_move_of_an_atom_Å": {"HSE06": 0.16, "DD-r²SCAN": 0.17, "HISS": 0.17}, "part_of_each_relaxation_energy_from_ions_beyond_the_cell_eV": 0.28, "states": [{"charge": 1, "net_spin_μB": 1, "structure_in_HSE06": "One Li lies between the sites, with 5 O at 1.80 to 2.18 Å and 3 Hf at 2.43 to 2.81 Å. One Y lies on a 7-fold site of Hf, with 7 O at 2.15 to 2.34 Å. Those two atoms are 4.24 Å apart.", "relaxation_is_a_rough_one_from_an_extended_curve_in": "HSE06, DD-r²SCAN and HISS", "relaxation_energy_eV": {"HSE06": 0.97, "DD-r²SCAN": 1.2, "HISS": 1.32}, "phonon_energy_meV": {"HSE06": 26, "DD-r²SCAN": 28, "HISS": 29}, "Huang_Rhys_factor": {"HSE06": 30.0, "DD-r²SCAN": 37.0, "HISS": 39.0}}, {"charge": 0, "net_spin_μB": 0, "structure_in_HSE06": "One Li lies between the sites, with 5 O at 1.80 to 2.16 Å and 3 Hf at 2.43 to 2.83 Å. One Y lies on a 7-fold site of Hf, with 7 O at 2.16 to 2.37 Å. Those two atoms are 4.27 Å apart.", "relaxation_energy_eV": {"HSE06": 1.23, "DD-r²SCAN": 1.34, "HISS": 1.43}, "phonon_energy_meV": {"HSE06": 30, "DD-r²SCAN": 30, "HISS": 31}, "Huang_Rhys_factor": {"HSE06": 35.0, "DD-r²SCAN": 38.0, "HISS": 41.0}}], "electron_capture": {"reaction": "Y_Hf–Li_i(+1) + e⁻ → Y_Hf–Li_i(0)", "centre": "attractive", "energy_released_eV": {"HSE06": 5.42, "DD-r²SCAN": 5.8, "HISS": 5.76}, "barrier_on_the_curves_eV": {"HSE06": "over 2.5", "DD-r²SCAN": "over 2.5", "HISS": "over 2.5"}, "Marcus's_barrier_eV": {"HSE06": "over 2.5", "DD-r²SCAN": "over 2.5", "HISS": "over 2.5"}, "emitted_light_eV": {"HSE06": 4.18, "DD-r²SCAN": 4.46, "HISS": 4.33}, "its_width_at_0_K_eV": {"HSE06": 0.54, "DD-r²SCAN": 0.55, "HISS": 0.56}, "doubts_on_the_cross_section": "In HSE06 the capture releases over three times its relaxation energy, where one vibration gives far too little, and other routes usually take over. The coupling along the line is very weak, as it is where symmetry forbids it, so other vibrations, or a band just past the edge, may carry the capture. An attractive centre often captures much faster through its hydrogen-like states.", "direct_multiphonon_cross_section_at_300_K_cm²": {"HSE06": "under 1e-24", "DD-r²SCAN": "under 1e-24", "HISS": "under 1e-24"}, "in_HSE06": {"coupling_eV_per_u½Å": 0.0012, "coupling_taken_at": "Y_Hf–Li_i(+1)", "Sommerfeld_factor_at_300_K": 10.0}}, "hole_capture": {"reaction": "Y_Hf–Li_i(0) + h⁺ → Y_Hf–Li_i(+1)", "centre": "neutral", "energy_released_eV": {"HSE06": 0.3, "DD-r²SCAN": 0.78, "HISS": 0.82}, "barrier_rests_on_an_extended_curve_in": "HSE06, DD-r²SCAN and HISS", "barrier_on_the_curves_eV": {"DD-r²SCAN": 0.04, "HISS": 0.05}, "Marcus's_barrier_eV": {"HSE06": 0.14, "DD-r²SCAN": 0.05, "HISS": 0.06}, "absorbed_light_that_frees_the_carrier_eV": {"HSE06": 1.54, "DD-r²SCAN": 2.12, "HISS": 2.25}, "doubts_on_the_cross_section": "A value over 1.4e-14 cm² passes what s-wave scattering allows at 300 K, so it only shows that the capture is very fast.", "direct_multiphonon_cross_section_at_300_K_cm²": {"HSE06": 1.4e-15, "DD-r²SCAN": 4.1e-14, "HISS": 2.6e-14}, "its_range_among_the_hybrids_in_decades": 1.5, "in_HSE06": {"coupling_eV_per_u½Å": 0.071, "coupling_taken_at": "Y_Hf–Li_i(+1)", "Sommerfeld_factor_at_300_K": 1.0, "coefficient_at_300_K_cm³_per_s": 9.5e-09, "cross_section_cm²": {"150 K": 2.6e-16, "450 K": 3.3e-15}, "its_activation_energy_near_300_K_eV": 0.06}}, "agreement_between_methods": {"the_level_lies": {"in the gap's lower half": "HSE06, DD-r²SCAN and HISS"}, "the_lower_barrier_on_the_curves_is": {"the hole's": "HSE06, DD-r²SCAN and HISS"}, "the_electron's_capture_is": {"inverted": "HSE06, DD-r²SCAN and HISS"}, "the_hole's_capture_is": {"not inverted": "HSE06, DD-r²SCAN and HISS"}, "range_of_λ_among_the_hybrids_as_percent_of_its_mean": 22}, "atoms_in_HSE06": {"orbital_that_takes_the_carrier": "By Löwdin's projections at x = 0.5 and one k-point, which can make like atoms differ, it has 54% on O10 (mostly p), 11% on O13 (mostly p) and 6% on O12 (mostly p), and 8% on the half of the atoms that is furthest from the defect.", "bonds_and_near_distances_that_change_most_Å_from_+1_to_0": ["Hf2–O10 2.227 → 2.084", "O10–Hf3 2.102 → 1.992", "O10–Y1 2.273 → 2.170", "O15–Hf3 2.168 → 2.269", "O14–Hf3 2.079 → 2.169", "O9–Y1 2.248 → 2.327"], "columns": "atom | place at x = 0, in Å from the defect's middle | move to x = 1, in Å | moments at x = 0 and 1, in μB | Bader charges likewise", "nearest_atoms": ["Li1 | -1.69 -1.09 0.68 | -0.01 -0.01 -0.02 | 0.00 0.00 | 0.87 0.87", "Y1 | 1.69 1.09 -0.68 | 0.07 -0.06 -0.04 | 0.01 0.00 | 2.27 2.26", "O1 | -2.65 0.33 1.22 | 0.00 0.00 -0.01 | 0.00 0.00 | -1.41 -1.41", "O2 | -2.06 -2.17 2.14 | 0.00 0.01 -0.01 | 0.00 0.00 | -1.41 -1.41", "O3 | 0.03 -0.22 0.34 | 0.00 -0.01 0.00 | 0.00 0.00 | -1.45 -1.45", "O4 | 3.60 2.04 -0.43 | -0.01 0.06 0.05 | 0.02 0.00 | -1.36 -1.37", "O5 | -2.15 -0.53 -1.37 | -0.01 -0.01 0.01 | 0.00 0.00 | -1.39 -1.39", "O6 | -1.64 -2.99 -0.38 | 0.00 0.00 0.00 | 0.00 0.00 | -1.39 -1.39", "O7 | 1.02 2.56 -2.19 | 0.02 -0.01 -0.01 | 0.00 0.00 | -1.41 -1.41", "O8 | 2.51 0.31 1.25 | 0.00 0.02 0.03 | 0.01 0.00 | -1.36 -1.37", "O9 | 0.59 2.62 0.54 | 0.01 -0.01 -0.01 | 0.00 0.00 | -1.41 -1.41", "O10 | 3.00 -0.61 -1.43 | -0.06 -0.02 -0.04 | 0.74 0.00 | -0.86 -1.37", "O11 | 0.65 -0.10 -2.41 | -0.06 0.00 -0.01 | 0.00 0.00 | -1.41 -1.41", "Hf1 | -0.34 -1.62 -1.28 | 0.02 -0.01 0.00 | 0.00 0.00 | 2.73 2.73", "Hf2 | 2.21 -1.21 -3.42 | 0.03 0.05 0.06 | 0.00 0.00 | 2.77 2.76", "O12 | 3.36 0.36 -3.98 | 0.02 0.01 -0.07 | 0.05 0.00 | -1.34 -1.36", "Hf3 | 4.80 -1.65 -1.15 | -0.15 0.06 -0.01 | 0.00 0.00 | 2.75 2.76", "O13 | 3.47 -3.02 -0.44 | 0.04 -0.12 -0.01 | 0.09 0.00 | -1.32 -1.36", "O14 | 6.27 -2.74 -2.13 | -0.04 0.02 0.00 | 0.00 0.00 | -1.40 -1.41", "O15 | 5.81 -2.66 0.49 | -0.02 0.02 0.01 | 0.00 0.00 | -1.41 -1.41"]}, "curves_in_HSE06": {"columns": "x | Q in u½Å | the cell's energy in eV above its own minimum, of Y_Hf–Li_i(+1) | of Y_Hf–Li_i(0). Brackets mark a point that the curve leaves out, as one charge's electrons are changing their state there or before it, and a dash one that wasn't obtained.", "points": ["-1.75 | -5.37 | 2.601 | 6.681", "-1.29 | -3.96 | 1.402 | 4.714", "-0.86 | -2.62 | 0.606 | 3.143", "-0.44 | -1.36 | 0.159 | 1.934", "0.00 | 0.00 | 0.000 | 0.949", "0.25 | 0.77 | 0.046 | 0.541", "0.50 | 1.53 | 0.167 | 0.244", "0.75 | 2.30 | (0.296) | 0.062", "1.00 | 3.06 | (0.339) | 0.000", "1.38 | 4.22 | (0.491) | 0.147", "1.76 | 5.38 | (0.933) | 0.611", "2.14 | 6.54 | (1.707) | 1.412", "2.52 | 7.72 | (2.878) | 2.615"]}, "host_crystal": {"primitive_cell_Å": ["5.1136 0.0000 -0.0068", "0.0000 5.1816 0.0000", "-0.8647 0.0000 5.2237"], "supercell_matrix": [[-1, 2, -1], [1, 2, 1], [2, -1, -1]], "nearest_image_Å": 12.4, "means_over_directions_in_r²SCAN": {"optical_permittivity": 4.55, "static_permittivity": 17.6, "mean_longitudinal_optical_phonon_meV": 83}, "masses_of_one_band_and_valley_in_HSE06": {"electron": {"density_of_states": 1.6, "harmonic_mean": 1.3}, "hole": {"density_of_states": 3.1, "harmonic_mean": 2.7}}}, "notes_on_the_results": {"notes_with_values_in_HSE06_unless_they_name_another_method": ["The search for starts, in HSE06 or r²SCAN, met a state well under its own lowest Y_Hf–Li_i(+1), at this charge or another, in which the host had rearranged further or another defect had formed. That state wasn't taken as a start.", "In DD-r²SCAN the curves leave out one or more points at or between the minima, from where the energy or slope breaks from their trend, so barriers beyond that are less sure.", "In r²SCAN a carrier spread over the cell on relaxing, so there are no values.", "With no defect, this host traps two holes in HSE06 as an O–O bond, and this level is little deeper than that, if at all. "]}, "run_times": ["HSE06 relaxation and search for lower electronic states in our DFT code, 3 runs (145 atoms): 29 to 49 s each on one H100.", "HSE06 in our DFT code: both charges' relaxations, the points of both curves, and the searches for lower electronic states (145 atoms): 286 s on one H100.", "HSE06 relaxation of the perfect supercell, and band edges in the primitive cell, in our DFT code (144 atoms): 19 s on one H200.", "HSE06 electron–phonon couplings with the band edges in our DFT code (145 atoms): 146 s on one H100.", "DD-r²SCAN in our DFT code: both charges' relaxations, the points of both curves, and the searches for lower electronic states (145 atoms): 300 s on one H100.", "DD-r²SCAN relaxation of the perfect supercell, and band edges in the primitive cell, in our DFT code (144 atoms): 17 s on one H200.", "HISS in our DFT code: both charges' relaxations, the points of both curves, and the searches for lower electronic states (145 atoms): 325 s on one H100.", "HISS relaxation of the perfect supercell, and band edges in the primitive cell, in our DFT code (144 atoms): 49 s on one H200.", "r²SCAN in our DFT code: both charges' relaxations, the points of both curves, and the searches for lower electronic states (145 atoms): 1,139 s on 32 vCPUs (AMD EPYC 9755).", "r²SCAN relaxation of the perfect supercell, and band edges in the primitive cell, in our DFT code (144 atoms): 20 s on 32 vCPUs (AMD EPYC)."]}